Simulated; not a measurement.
{"material": "amorphous Si₉₂H₈ at 2.414 g/cm³", "nominal_atomic_percent": {"H": 8.0, "Si": 92.0}, "how_its_cells_were_made": "Learned potentials (NEPs) cooled 6 melts of about 105 atoms (starting temperature 1900 to 2100 K) at 4.1 to 17 K/ps, at the stated density. Of several coolings of each, the amorphous one of lowest energy was annealed by the learned potential PET-MAD. The amorphous ones were 3 from NEP89 and 3 from the NEP fitted to PBEsol. VASP, in r²SCAN+rVV10 without spin, then relaxed each glass's atoms at 0 K. Springs hindered gas molecules from forming while it was hot. The density is an input. So fast a quench leaves far more dangling bonds than a real film has, and the composition may really crystallise or unmix.", "cell": "Number 2 of 6. One cell's values scatter about the glass's.", "atoms_in_the_cell": {"H": 8, "Si": 95}, "structure": {"method": "A learned potential's quench, last relaxed in r²SCAN+rVV10 by our DFT code.", "cubic_cell_side_angstrom": 12.256, "positions_angstrom": {"H": [[5.9, 2.85, 9.88], [4.03, 2.65, 10.63], [4.22, 0.82, 11.54], [5.25, 12.02, 3.21], [3.39, 0.98, 1.66], [5.17, 10.86, 11.56], [5.23, 12.16, 1.26], [5.44, 2.71, 0.59]], "Si": [[4.42, 7.05, 6.62], [6.38, 5.51, 1.59], [0.2, 8.51, 3.01], [7.29, 2.06, 7.31], [0.24, 6.28, 2.42], [4.3, 1.41, 4.85], [8.36, 0.43, 4.57], [10.62, 9.41, 1.94], [1.47, 5.5, 4.21], [11.07, 11.75, 2.09], [3.38, 2.0, 2.76], [10.5, 8.62, 11.94], [4.94, 4.99, 5.75], [3.88, 8.68, 9.8], [0.33, 8.77, 8.8], [9.98, 12.05, 9.18], [6.11, 9.32, 10.06], [6.65, 1.94, 5.05], [9.91, 3.94, 4.58], [6.34, 8.26, 6.44], [2.53, 8.64, 11.7], [11.18, 0.07, 12.03], [0.94, 3.86, 5.74], [11.34, 1.36, 7.85], [8.05, 11.44, 0.57], [3.7, 9.19, 3.26], [4.43, 11.87, 6.39], [0.19, 3.06, 0.92], [0.34, 7.94, 10.99], [4.83, 7.16, 2.79], [2.96, 3.66, 10.8], [8.97, 0.47, 2.32], [6.51, 5.75, 9.25], [2.65, 4.93, 8.9], [10.71, 10.0, 8.23], [2.75, 10.31, 6.27], [1.01, 2.04, 2.86], [11.71, 2.48, 4.65], [3.03, 8.32, 5.29], [9.75, 10.7, 11.29], [9.55, 8.07, 8.99], [6.45, 8.23, 12.14], [9.5, 9.1, 5.28], [8.5, 6.52, 2.1], [4.27, 7.29, 0.43], [10.37, 5.4, 2.84], [8.03, 12.13, 7.93], [2.18, 11.97, 9.11], [0.92, 11.42, 5.55], [9.6, 3.58, 9.9], [0.58, 4.89, 7.85], [6.95, 5.1, 11.55], [4.22, 6.58, 8.89], [4.38, 11.85, 0.09], [8.06, 4.12, 8.19], [11.04, 10.73, 5.97], [5.97, 10.37, 5.64], [7.3, 7.93, 8.6], [6.82, 7.47, 4.23], [4.49, 3.99, 2.12], [7.77, 3.49, 3.71], [10.29, 3.9, 1.05], [0.81, 12.01, 3.31], [8.59, 8.71, 3.04], [6.79, 2.77, 12.14], [10.15, 5.25, 11.39], [6.43, 11.57, 9.53], [9.54, 1.44, 10.91], [2.36, 9.78, 8.46], [5.39, 2.32, 8.59], [4.02, 3.72, 7.46], [11.79, 3.27, 9.2], [0.14, 5.64, 10.78], [7.31, 0.69, 11.25], [5.54, 10.56, 3.35], [2.65, 2.38, 6.24], [0.89, 7.58, 5.13], [1.08, 5.2, 0.61], [1.25, 0.76, 7.23], [8.13, 10.88, 5.96], [1.79, 10.13, 2.35], [8.41, 2.65, 1.6], [9.91, 7.3, 6.82], [6.96, 9.74, 1.68], [3.39, 5.07, 0.35], [7.11, 5.31, 4.97], [10.42, 0.78, 5.7], [2.3, 10.84, 0.22], [8.71, 6.99, 12.07], [0.97, 2.48, 11.06], [9.01, 5.21, 6.36], [1.09, 0.13, 11.14], [12.19, 7.1, 7.21], [3.74, 5.35, 3.81], [4.44, 0.24, 8.69]]}}, "density": {"method": "It's an input.", "g_per_cm3": 2.41}, "pressure": {"method": "The static pressure at that density, in r²SCAN+rVV10 by our DFT code.", "known_error": "It was within 1.5 GPa of VASP's in 19 films. It depends on the quench, and isn't a prediction of a deposited film's stress.", "gpa": 3.1}, "thermal_conductivity": {"method": "Calculated by the harmonic theory of Allen and Feldman, in r²SCAN+rVV10 without spin, by our plane-wave PAW DFT code. That relaxed the cell's atoms again at its volume, to 0.003 eV/Å, and found its force constants by perturbation theory, at 500 eV and the k-point (¼, ¼, ¼). They were interpolated to 4×4×4 wavevectors. The long-ranged forces of the Born charges are left out in this cell, where the filled and empty levels at that k-point, which may be a defect's, lie within 0.5 eV, and the levels there are smeared by 0.05 eV. A mode's diffusivity sums its couplings to the others by the heat flux, and we gave that sum's delta function a Gaussian's standard deviation of 1.1 meV, which is four spacings of the lower half of the modes. The modes have Bose–Einstein statistics, and the structure is frozen at every temperature. Anharmonicity, the long free paths of sound waves, any electrons' heat and a film's interfaces are left out.", "known_error": "It failed its check, and can read far too low. For 17 films of silicon nitride, silicon and carbon at room temperature, it gave a median 0.7 of the measured value, and 0.4 to 1.0 for eight in ten. It told them apart no better than one constant does. Hydrogenated silicon came out at a third of the measured value, and a bulk diamond-like carbon at under a tenth. Three carbon films read 0.8 to 1.5 at room temperature, and 0.4 to 0.9 at 100 K.", "cautions": ["Some of these results are doubtful; see the notes after them."], "at_300_k_w_per_m_k": 0.737, "along_x_y_and_z_at_300_k_w_per_m_k": [0.757, 0.734, 0.718], "by_temperature_w_per_m_k": {"100 K": 0.444, "150 K": 0.582, "200 K": 0.66, "250 K": 0.707, "300 K": 0.737, "400 K": 0.769, "500 K": 0.786, "600 K": 0.795}, "notes_on_the_results": {"cautions": ["In this cell, halving or doubling the Gaussian changes the value at 100 K by 13%."]}}, "run_times": ["r²SCAN+rVV10 relaxation, perturbation theory and Allen–Feldman sums in our DFT code (103 atoms): 784 s on 16 vCPUs (AMD EPYC)."]}